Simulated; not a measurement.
{"formula": "Ca4PrO(BO3)3", "space_group": "Cm", "property": "electric field gradients and quadrupole couplings", "method": {"name": "r²SCAN", "program": "our DFT code", "known_error": "In our tests on 74 crystals, 83 quadrupole couplings of various elements lay typically 10% from the measured ones, and within 25% four times in five, though small ones can be far off."}, "notes": ["The gradients are for atoms at rest. Vzz is the tensor's principal value of largest size. A coupling is the size of eQVzz/h, for the isotope's tabulated quadrupole moment Q (Stone, IAEA, INDC(NDS)-0833, 2021). A site's number counts its element's sites in the structure's order.", "Any hyperfine field from the 4f moments of Pr is left out.", "The remaining notes are on the crystal's structure and ground state.", "Pr is calculated as trivalent, with its 4f electrons held in the core, so their moment and levels are left out. Its PAW file is pslibrary's, regenerated with an added f projector that was set by agreement with VASP.", "Pr's filled 4f level can really lie above the anions' bands, and narrow the gap greatly.", "The gap in r²SCAN is usually too narrow, unless a real 4f level lies inside it."], "caution": "Some of these results are doubtful; see the notes after them.", "structure": {"cell": {"a": 8.139, "b": 16.001, "c": 3.617, "beta": 101.4}, "sites": [["Ca", "4b", 0, 0.1139, 0], ["Ca", "4b", 0.1275, 0.3184, 0.336], ["Pr", "2a", 0.3548, 0, 0.6662], ["B", "2a", 0.7399, 0, 0.3753], ["B", "4b", 0.3122, 0.1953, 0.7572], ["O", "2a", 0.1744, 0, 0.0841], ["O", "2a", 0.5671, 0, 0.277], ["O", "4b", 0.1587, 0.8308, 0.5583], ["O", "4b", 0.325, 0.4251, 0.4242], ["O", "4b", 0.3237, 0.27, 0.9473], ["O", "4b", 0.4537, 0.1467, 0.7606]], "relaxed_in": "r²SCAN", "starting_structure": "a measured one from the Crystallography Open Database"}, "values": {"sites": {"Ca1": {"Vzz_1e21_V_per_m2": 3.12, "asymmetry": 0.53, "isotope": "43Ca", "quadrupole_coupling_size_MHz": 3.08, "highest_NQR_line_MHz": 0.641}, "Ca2": {"Vzz_1e21_V_per_m2": -1.53, "asymmetry": 0.94, "isotope": "43Ca", "quadrupole_coupling_size_MHz": 1.51, "highest_NQR_line_MHz": 0.293}, "Pr": {"Vzz_1e21_V_per_m2": null}, "B1": {"Vzz_1e21_V_per_m2": 2.74, "asymmetry": 0.03, "Vzz_axis": "along c", "isotope": "11B", "quadrupole_coupling_size_MHz": 2.69, "highest_NQR_line_MHz": 1.34}, "B2": {"Vzz_1e21_V_per_m2": 2.69, "asymmetry": 0.08, "Vzz_axis": "at 89° to its shortest bond (to O)", "isotope": "11B", "quadrupole_coupling_size_MHz": 2.64, "highest_NQR_line_MHz": 1.32}, "O1": {"Vzz_1e21_V_per_m2": -1.36, "asymmetry": 0.14, "isotope": "17O", "quadrupole_coupling_size_MHz": 0.842, "highest_NQR_line_MHz": 0.251}, "O2": {"Vzz_1e21_V_per_m2": -5.17, "asymmetry": 0.92, "isotope": "17O", "quadrupole_coupling_size_MHz": 3.2, "highest_NQR_line_MHz": 0.859}, "O3": {"Vzz_1e21_V_per_m2": -5.78, "asymmetry": 0.55, "isotope": "17O", "quadrupole_coupling_size_MHz": 3.58, "highest_NQR_line_MHz": 1.02}, "O4": {"Vzz_1e21_V_per_m2": -6.08, "asymmetry": 0.58, "isotope": "17O", "quadrupole_coupling_size_MHz": 3.76, "highest_NQR_line_MHz": 1.07}, "O5": {"Vzz_1e21_V_per_m2": -5.45, "asymmetry": 0.62, "isotope": "17O", "quadrupole_coupling_size_MHz": 3.37, "highest_NQR_line_MHz": 0.95}, "O6": {"Vzz_1e21_V_per_m2": -5.31, "asymmetry": 0.85, "isotope": "17O", "quadrupole_coupling_size_MHz": 3.29, "highest_NQR_line_MHz": 0.892}}}, "ground_state": {"method": "r²SCAN", "program": "our DFT code", "energy_above_hull_meV_per_atom": 0, "magnetic_order_without_4f_moments": "none"}, "notes_on_the_results": {"notes": ["In 10²¹ V/m², Vzz comes out as +13.2 (asymmetry 0.88) at Pr. That isn't given as a value, since the 4f electrons are frozen as a round shell, which leaves out their own gradient.", "By Löwdin's projections, B1's p orbital along the axis of Vzz holds 0.55 electrons, and the two across it 0.65 each on average; B2's p orbital along the axis of Vzz holds 0.56 electrons, and the two across it 0.65 each on average. These counts move charge from anions to cations, so they compare only between sites with like neighbours, and to about 0.03 electron. In our tests an imbalance of under 0.2 electron followed the gradient poorly.", "Where the asymmetry is near 1, Vzz's sign and axis say little."]}, "run_times": {"this_property": ["Our DFT code, r²SCAN single point with electric field gradients (18 atoms, 192 k-points): 13 s on 16 vCPUs (AMD EPYC).", "Our DFT code, r²SCAN single point (18 atoms, 192 k-points): 19 s on 16 vCPUs (AMD EPYC).", "Together these used 8.5 vCPU-minutes."]}}